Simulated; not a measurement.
{"formula": "FeUSe3", "space_group": "Cmcm", "property": "magnetic ground state among collinear orders", "method": {"name": "r²SCAN", "program": "dft", "known_error": "On compounds of Ce, Yb and the actinides in our tests, it told rightly whether a magnet has a net moment or is an antiferromagnet in 29 of 41, and gave moments to 30 of 43 that have no magnetic order. Its competing phases and elements may have used any of our builds. Put on one zero, their energies agreed within 0.13 meV per atom in nine of ten, but about one magnetic run in fifty ended in another state."}, "notes": ["The moments are spins alone, and a site's is that within a sphere whose radius is about 0.4 of its atom's shortest bond.", "The values with spin–orbit coupling rest on a further run, with no atom moved and the spins started along c. All the others leave it out. A small change in an actinide's spin doesn't show that the coupling matters little.", "A partly filled 5f shell has several states in r²SCAN, and a calculation can end in one that is up to 0.1 eV per atom above the lowest, with another gap and another ranking of the magnetic orders.", "The moments on uranium are the spins alone, without the orbital moment, which opposes the spin and is usually as large or larger. The real moments on uranium, and their order, may be quite different, or they may vanish.", "r²SCAN puts the filled 5f levels of uranium too high and the empty ones too low, so the real gap may be much wider than r²SCAN's."], "caution": "Some of these results are doubtful; see the notes after them.", "structure": {"cell": {"a": 3.962, "b": 12.073, "c": 9.196}, "sites": [["Fe", "4a", 0, 0, 0], ["U", "4c", 0, 0.2408, 0.25], ["Se", "4c", 0, 0.9165, 0.25], ["Se", "8f", 0, 0.3603, 0.5556]], "relaxed_in": "r²SCAN", "starting_structure": "a calculated one from the Materials Project"}, "values": {"magnetic_order": "antiferromagnetic", "kind_of_order_is_decided_in_this_method": true, "net_moment_μB_per_formula_unit": 0.0, "site_moments_μB": {"Fe": [3.36, -3.36], "U": [2.01, -2.01]}, "with_spin_orbit": {"sizes_of_spin_moments_μB": {"Fe": 3.36, "U": 1.86}}, "without_it_on_the_same_k_points": {"sizes_of_spin_moments_μB": {"Fe": 3.36, "U": 2.01}}, "list_of_orders_from_another_structure_or_filling": [{"order": "the ground state's order (spins opposed in half of the Fe–U pairs at 3.74 Å, all of the Fe–Fe pairs at 3.93 Å, all at 4.60 Å, half of the Fe–U pairs at 5.43 Å and half of the Fe–Fe pairs at 6.40 Å)", "energy_meV_per_magnetic_atom": -41}, {"order": "spins opposed in half of the Fe–U pairs at 3.74 Å, none of the Fe–Fe pairs at 3.93 Å, all at 4.60 Å, half of the Fe–U pairs at 5.43 Å and all of the Fe–Fe pairs at 6.40 Å", "energy_meV_per_magnetic_atom": -38}, {"order": "spins opposed in half of the Fe–U pairs at 3.74 Å, none of the Fe–Fe pairs at 3.93 Å, all at 4.60 Å, half of the Fe–U pairs at 5.43 Å and none of the Fe–Fe pairs at 6.40 Å", "energy_meV_per_magnetic_atom": -37}, {"order": "parallel spins", "energy_meV_per_magnetic_atom": 0}, {"order": "spins opposed in none of the Fe–U pairs at 3.74 Å, all of the Fe–Fe pairs at 3.93 Å, none at 4.60 Å, all of the Fe–U pairs at 5.43 Å and half of the Fe–Fe pairs at 6.40 Å", "energy_meV_per_magnetic_atom": 0.0}, {"order": "Fe opposed to U (spins opposed in all of the Fe–U pairs at 3.74 Å, none of the Fe–Fe pairs at 3.93 Å, none at 4.60 Å, all of the Fe–U pairs at 5.43 Å and none of the Fe–Fe pairs at 6.40 Å)", "energy_meV_per_magnetic_atom": 17.1}]}, "ground_state": {"method": "r²SCAN", "program": "dft", "energy_above_hull_meV_per_atom": 34}, "notes_on_the_results": {"notes": ["By their coarse meshes of k-points, the list's energies can be several meV off.", "Spins are opposed in half of the Fe–U pairs at 3.71 Å and in all of the Fe–Fe pairs at 3.96 Å. The pairs that Se bridges at over 140° are Fe–Se–U at 5.42 Å (152°), half opposed.", "This is the lowest state found from 12 collinear starts. The list's distances and energies, per Fe or U atom, are from rougher runs with fewer k-points, on the structure to which parallel spins first relaxed. With the full k-points, this state lies 16.1 meV per Fe or U atom below parallel spins. The list leaves out further states, from −27 up. In the list, the states at 0, 0.0 and +17.1 are metals.", "Parallel spins gain 41 meV per Fe or U atom by a distortion that changes the crystal's symmetry, to which an opposed order led, and the comparison allows for that. Much of that gain may come from another filling of the f orbitals, and not from the atoms' moves.", "The list is from before parallel spins gained 41 meV per Fe or U atom, so its differences hold much of that gain, and aren't couplings of the spins.", "The ground state's band edges weren't searched for again with spin–orbit coupling, so its gap with that may be too wide."]}}